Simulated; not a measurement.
{"formula": "CoCrF5", "space_group": "Immm", "property": "surface energy and band edges", "of": {"face": "(0 1 0)", "termination": "F, with CoCrF3 at 1.22 Å beneath it as cut"}, "method": {"name": "r²SCAN+U (U = 2.3 eV on Co and 1 eV on Cr) on a slab, with HSE06 for the band edges that are marked so", "program": "dft", "known_error": "Magnets with a gap are untested, and on ten faces of other crystals ionisation energies were on average 0.8 eV too low in r²SCAN and 0.4 eV off in HSE06, and up to 1.7 and 1.1 too low. No slab in those tests had a U."}, "notes": ["The slab was started in the crystal's magnetic order, and no other was tried at the face.", "The band edges are the crystal's own, and leave out the face's states in the gap.", "The moments are sizes, for each element's outermost atoms, however deep those lie. Each is within a sphere whose radius is about 0.4 of its atom's shortest bond, so a change in that bond at the face changes the value by that alone.", "The cut breaks 7.1 Cr–F (1.92 Å) bonds per nm², for the two new faces together.", "The slab is bare and stoichiometric. A learned potential (PET-OMat) chose its cut and starting positions, from which r²SCAN+U relaxed it, with its middle held. A reconstruction may have been missed.", "The remaining notes are on the crystal's structure and ground state.", "In our tests on five chlorides and bromides, the gap in r²SCAN with a U was up to 1.5 eV too narrow. We have tested no fluoride, whose gap may be several eV too narrow.", "r²SCAN+U can choose the wrong magnetic order, or give one to a crystal that really has none."], "caution": "Some of these results are doubtful; see the notes after them.", "structure": {"cell": {"a": 3.707, "b": 6.271, "c": 7.643}, "sites": [["Co", "2a", 0, 0, 0], ["Cr", "2c", 0.5, 0.5, 0], ["F", "2d", 0.5, 0, 0.5], ["F", "4h", 0, 0.306, 0.5], ["F", "4i", 0, 0, 0.2513]], "relaxed_in": "r²SCAN+U (U = 2.3 eV on Co and 1 eV on Cr)", "starting_structure": "a calculated one from the Alexandria database", "slab": {"atoms": 84, "thickness_A": 18.8, "surface_cell": {"a": 7.41, "b": 7.64, "gamma": 90.0}}}, "values": {"surface_energy_J_per_m2": 0.83, "ionisation_energy_eV": 7.34, "electron_affinity_eV": 3.8, "ionisation_energy_hse06_eV": 8.09, "electron_affinity_hse06_eV": 3.16, "gap_at_face_eV": 1.9, "filled_surface_states_above_valence_top_eV": 0.73, "empty_surface_states_below_conduction_bottom_eV": 0.91, "tensile_surface_stress_averaged_over_directions_N_per_m": 1.8, "outer_atoms_move_out_from_slab_middle_A": {"F": -0.01}, "moment_within_spheres_of_topmost_atoms_μB": {"Co": 2.62, "Cr": 2.34}, "their_moment_within_spheres_in_the_crystal_μB": {"Co": 2.59, "Cr": 2.36}}, "ground_state": {"method": "r²SCAN+U", "program": "dft", "energy_above_hull_meV_per_atom": 68, "magnetic_order": "antiferromagnetic"}, "notes_on_the_results": {"notes": ["Relaxed in a learned potential, the crystal itself gains a little by distorting, which may have lowered this surface energy by up to 0.08 J/m².", "In HSE06 the crystal and the slab may have their open shells in different states, so its band edges are less sure.", "The surface stress isn't converged with thickness: a thinner slab gives 0.9 N/m.", "In the slab's middle, the orbitals that have a U started from the crystal's own filling. Near its faces they went on from a thinner slab's, which had started from that too. The free atoms were slightly shaken. Some or all of the outer Co ions ended in another filling than the crystal's. The outer ions' other fillings weren't searched, and one may lie lower.", "The remaining notes are on the crystal's structure and ground state.", "Another structure of this formula, one built by analogy in space group C2/c, lies 7 meV per atom below the crystal."]}, "run_times": {"this_property": ["The learned potential PET-OMat, first guess at the structure, which DFT may not use (14 atoms): 11 s on 4 vCPUs (AMD EPYC).", "The learned potential PET-OMat, screening and relaxations of candidate slabs, 5 runs: from 96 s (at most 96 atoms, 1 face) to 11 min (at most 96 atoms, 12 faces) on 16 vCPUs (AMD EPYC), summing to 22 min.", "r²SCAN+U relaxation in a fixed cell, 10 runs (spin-polarised): from 52 s (14 atoms, 64 k-points, 7 steps) to 28 min (70 atoms, 9 k-points, cell with vacuum, 24 steps) on 16 vCPUs (Intel Xeon), summing to 1.9 h.", "r²SCAN+U single point, 3 runs (14 atoms, spin-polarised): from 20 s (63 k-points) to 25 s (64 k-points) on 4 vCPUs (Intel Xeon), summing to 67 s.", "r²SCAN+U single point, 12 runs (spin-polarised): from 69 s (56 atoms, 9 k-points, cell with vacuum) to 41 min (84 atoms, 66 k-points, cell with vacuum) on 16 vCPUs (Intel Xeon), summing to 77 min.", "r²SCAN+U single point (84 atoms, 66 k-points, spin-polarised, cell with vacuum): 27 min on 32 vCPUs (Intel Xeon).", "r²SCAN+U single point with band energies, 3 runs (9 k-points, bands at 20 k-points, spin-polarised, cell with vacuum): from 5.1 min (70 atoms) to 6.2 min (84 atoms) on 16 vCPUs (Intel Xeon), summing to 17 min.", "r²SCAN+U single point with band energies (14 atoms, 45 k-points, bands at 1 k-point, spin-polarised): 14 s on 4 vCPUs (Intel Xeon).", "HSE06 single point with band energies (14 atoms, 45 k-points, bands at 4 k-points, spin-polarised): 40 s on 16 vCPUs (Intel Xeon).", "HSE06 single point, with its SCF unconverged (56 atoms, 4 k-points, spin-polarised, cell with vacuum): 7.4 min on 16 vCPUs (AMD EPYC).", "HSE06 single point (56 atoms, 4 k-points, spin-polarised, cell with vacuum): 3.0 h on 16 vCPUs (Intel Xeon).", "Together these used 125 vCPU-hours.", "These runs were for 6 cuts of its faces together."]}}